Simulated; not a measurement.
{"property": "XPS core-level shifts at a defect", "host": "zinc-blende GaAs", "formula": "GaAs", "space_group": "F-43m", "defect": "As on a site of Ga", "symbol": "As_Ga(0)", "charge": 0, "series": ["Core-level shifts of the host's atoms around native defects in zinc-blende GaAs"], "method": "Every value is calculated by DFT, and not measured, in the plane-wave PAW program VASP 6.6.1. The cell has 216 sites, on a lattice from r²SCAN in our DFT code, with one mean-value k-point, a cutoff of 410 eV, a finer grid for the density than usual and the PAW files As_GW and Ga_GW. The Ga that gets a hole has Ga_d_GW instead, whose d shell is in the valence, both with the hole and without, but not in the relaxation or the table of atoms. The start is the lowest state of this charge in an earlier search of many sites, shapes and spins, in r²SCAN and HSE06. Its relaxation is in the meta-GGA r²SCAN, as a closed shell. That state's bonds, charges and core levels are used to choose at most three atoms, within 5.5 Å of the defect. On that structure, r²SCAN, the screened hybrid HSE06 and the GGA PBEsol give each one's binding energy as the difference of two total energies (ΔSCF), without and with a whole core hole. Its electron leaves the cell, the valence electrons relax, and the atoms and the other core electrons are held. The hole has no spin, and there is no spin–orbit coupling. Such an energy holds a constant of the PAW file, so only its shift is given, from a reference in the same supercell. Our own code aligns each cell with the perfect one by its far atoms' core levels, and takes out the potential of a charged defect's images, as Kumagai and Oba's point charges (Phys. Rev. B 89, 195205) in the crystal's calculated static permittivity. Bader charges are from critic2, with the smooth valence density summed in the whole density's basins, so they can differ from all-electron ones. The warm-ups start from neutral atoms' density, which in a charged cell draws a harmless warning from VASP's mixer (BRMIX).", "definitions": "A positive shift is to a higher binding energy. It's that between two peaks of one sample, with one Fermi level, in the limit of few defects. A defect that moves the Fermi level also moves all the peaks together, which isn't counted. A charged defect's own potential is counted, with no screening by free carriers or by a nearby defect of the other sign. The initial-state part is from the Kohn–Sham core level in the ground state, and the screening part is the rest, which is negative where the electrons screen the hole better than at the reference. The final state is the one that an SCF with a closed shell reached, and there are no satellites, widths or intensities. Few atoms lie beside a dilute defect, so a shift doesn't show that its peak could be seen. A small v is a vacancy.", "lab_check": "This method missed its lab check, whose mark was a mean miss of 25%. On 36 shifts of a host's atom with one or two known bonds changed, r²SCAN's mean miss was 0.63 eV, or 56% of the measured shifts' mean size (59% in HSE06 and 52% in PBEsol). Of the 34 that were measured at 0.3 eV or more, it gave 33 the right sign and 1 almost no shift, but it gave the smaller shift of Si–H in silicon the wrong sign. All are lines of O, C, Si, Ge or As, so no metal's line was checked, and none was measured at a lone defect in a bulk crystal. They are of the same bond at a surface, at an interface or in a film, where its strain, screening and charge differ. Our shift was too large in 13 of the 14 where our defect was charged (mostly O–H), and too small in 15 of the 22 where it was neutral. On 6 shifts between two forms of a guest, mostly in heavily doped or implanted samples, r²SCAN's mean miss was 2.55 eV (89%), with every sign right. Most of that miss is from two shifts in SiO₂ between forms of opposite charge, which it made about 2.5 times too large.", "known_error": "In our tests in r²SCAN, a cell about twice as large moved 35 shifts at 16 charged defects by a mean 0.02 eV (1.5% of their mean size) and at most 0.08, and 12 shifts at 6 neutral ones by a mean 0.04 eV (6%) and at most 0.15, at a deep defect in silicon. A cutoff of 600 eV with harder PAW files for the light elements moved 20 shifts by a mean 0.01 eV (0.7%). Like atoms' core levels in the perfect cells differ by up to 0.04 eV, and mostly by under 0.01, so a shift of under 0.1 eV means little. Searching 61 defects again, with three times the random moves, found a lower state at 7 of their 183 stable charges (4%).", "notes": ["With one k-point, atoms that should be alike beside a deep defect in silicon can differ in their places and shifts, and the most shifted of them is the one given. This host's narrow gap probably gives it the same error.", "This PAW file for As freezes the shallow 3d shell that holds the hole, which can put its shifts off, above all beside O or F. "], "lines": [{"line": "As 3d", "atom": "As1", "which": "part of the defect itself, on no site of As's own or sharing one", "neighbours_in_r²SCAN": "4 As at 2.57 to 2.61 Å", "Bader_charge_in_r²SCAN_e": 0.23, "against": "the line of As in the perfect crystal", "note": "With the hole the far atoms feel only part of the charge that they do of a hole in the perfect crystal (67% in PBEsol). So some charge may have fallen towards that hole, or another final state may lie close by, and this shift is less sure.", "shift_eV": {"r²SCAN": 0.75, "HSE06": 0.83, "PBEsol": 0.66}, "agreement_between_methods": "The three methods agree on the sign. They span 0.17 eV, or 23% of their mean size.", "parts_in_r²SCAN_eV": {"initial_state": 0.89, "screening": -0.14}, "alignment_and_images_included_in_r²SCAN_eV": 0.01, "reference_sites_in_r²SCAN": [{"neighbours": "4 Ga at 2.45 Å", "Bader_charge_e": -0.67}]}, {"line": "Ga 2p", "atom": "Ga9", "which": "of the Ga at and around the defect, the one with the largest initial-state shift, which is on or near a site of its own, 4.0 Å from the nearest part of the defect", "neighbours_in_r²SCAN": "4 As at 2.45 Å", "Bader_charge_in_r²SCAN_e": 0.67, "against": "the line of Ga in the perfect crystal", "shift_eV": {"r²SCAN": 0.03, "HSE06": 0.03, "PBEsol": 0.04}, "agreement_between_methods": "The three methods agree that it's within 0.1 eV of zero. They span 0.01 eV.", "parts_in_r²SCAN_eV": {"initial_state": 0.05, "screening": -0.02}, "alignment_and_images_included_in_r²SCAN_eV": 0.01, "reference_sites_in_r²SCAN": [{"neighbours": "4 As at 2.45 Å", "Bader_charge_e": 0.67}]}], "structure_in_r²SCAN": {"shape": "One As lies on a 4-fold site of Ga, with 4 As at 2.57 to 2.61 Å.", "largest_force_eV_per_Å": 0.01, "triplet_above_the_closed_shell_at_this_structure_and_k_point_eV": 0.84, "primitive_cell_Å": ["2.8340 -2.8341 0.0000", "-2.8340 0.0000 -2.8340", "2.8340 2.8341 0.0000"], "supercell_matrix": [[3, 6, 3], [3, 0, 3], [3, 0, -3]], "nearest_image_Å": 17}, "run_times": ["r²SCAN relaxation in VASP, with core levels and a triplet's single point (216 atoms): 1,572 s on 16 vCPUs (AMD EPYC).", "r²SCAN relaxation of the perfect cell in VASP, with core levels (216 atoms): 655 s on 16 vCPUs (AMD EPYC).", "r²SCAN single point in VASP, and its Bader charges in critic2, 2 runs (216 atoms): 961 to 976 s each on 16 vCPUs (AMD EPYC).", "r²SCAN single points without a core hole and with each, in VASP, from a semilocal warm-up, 4 runs (216 atoms): 730 to 1,392 s each on 16 vCPUs (AMD EPYC, Intel Xeon).", "HSE06 single point without a core hole, in VASP, from a semilocal warm-up, 4 runs (216 atoms): 1,531 to 2,547 s each on 16 vCPUs (AMD EPYC, Intel Xeon).", "HSE06 single point with a core hole, in VASP, from a semilocal warm-up, 4 runs (216 atoms): 1,613 to 2,286 s each on 16 vCPUs (AMD EPYC, Intel Xeon).", "PBEsol single points without a core hole and with each, in VASP, from a semilocal warm-up, 4 runs (216 atoms): 354 to 630 s each on 16 vCPUs (AMD EPYC).", "PBEsol single point without a core hole, in VASP, from a semilocal warm-up (216 atoms): 140 s on 16 vCPUs (Intel Xeon)."]}